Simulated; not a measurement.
{"formula": "WMo2Te2Se4", "space_group": "P3m1", "property": "effective masses", "method": {"name": "r²SCAN+rVV10 without spin–orbit coupling or phonons, as the bare bands' conductivity masses, averaged over each edge's carriers at 300 K", "program": "The DFT code and BoltzTraP2 26.3.1", "known_error": "In our tests against HSE06 with spin–orbit coupling, r²SCAN's mean masses were 8% off for the electrons of 12 semiconductors and 13% off for the holes of nine, which were mostly too light."}, "notes": ["A carrier's mass is the harmonic mean over directions.", "The distance to the next band is the least at one k-point, among the states within 0.1 eV of the edge.", "Spin–orbit coupling on its heavy atoms can change the masses markedly.", "Values are capped at 50 mₑ. A heavier mass is only rough, and the interpolation's noise can make it far too light.", "The remaining notes are on the crystal's structure and ground state.", "Without spin–orbit coupling, a narrow gap in r²SCAN+rVV10 of a compound of Sb, Te, Hg or Tl can be too wide as well as too narrow."], "caution": "Some of these results are doubtful; see the notes after them.", "values": {"electron_mass_mₑ": 0.75, "electron_masses_by_direction_mₑ": {"in the ab plane": 0.5, "along c": "over 50"}, "electron_density_of_states_mass_mₑ": 1.6, "effective_density_of_conduction_states_at_300_K_per_cm3": 4.9e+19, "conduction_bottom_at": "K", "distance_to_the_next_conduction_band_eV": 0.26, "hole_mass_mₑ": 1.1, "hole_masses_by_direction_mₑ": {"in the ab plane": 0.73, "along c": "over 50"}, "hole_density_of_states_mass_mₑ": 3.1, "effective_density_of_valence_states_at_300_K_per_cm3": 1.4e+20, "valence_top_at": "L", "distance_to_the_next_valence_band_eV": 0.5}, "structure": {"cell": {"a": 3.375, "c": 20.874}, "sites": [["W", "1a", 0, 0, 0], ["Mo", "1a", 0, 0, 0.3411], ["Mo", "1b", "1/3", "2/3", 0.67], ["Te", "1a", 0, 0, 0.5809], ["Te", "1a", 0, 0, 0.759], ["Se", "1b", "1/3", "2/3", 0.0785], ["Se", "1b", "1/3", "2/3", 0.2628], ["Se", "1b", "1/3", "2/3", 0.4194], ["Se", "1b", "1/3", "2/3", 0.9214]], "relaxed_in": "r²SCAN+rVV10", "starting_structure": "a calculated one from the Alexandria database"}, "ground_state": {"method": "r²SCAN+rVV10", "program": "dft", "energy_above_hull_meV_per_atom": 39, "magnetic_order": "none"}, "notes_on_the_results": {"notes": ["Electrons, whose edge lies at K: 0.50 mₑ in the ab plane and over 5200 along c, with a harmonic mean of 0.75. Their density-of-states mass, with all bands and valleys, is 1.56 mₑ. At the edge's own wavevector, the next band lies 0.26 eV higher. Among the states within 0.1 eV of the edge, that vertical distance is no smaller.", "Holes, whose edge lies at L: 0.73 mₑ in the ab plane and over 13000 along c, with a harmonic mean of 1.10. Their density-of-states mass, with all bands and valleys, is 3.09 mₑ. At the edge's own wavevector, the next band lies 1.02 eV lower. Among the states within 0.1 eV of the edge, that vertical distance falls to about 0.50 eV.", "With spin–orbit coupling the conduction bottom is at H, so the electrons' masses may differ from these.", "With spin–orbit coupling the valence top is at H, so the holes' masses may differ from these."]}, "run_times": {"this_property": ["r²SCAN+rVV10 single point with band energies, 2 runs (9 atoms, 144 k-points): 15 s (bands at 2 k-points) and 23 s (bands at 38 k-points) on 4 vCPUs (AMD EPYC).", "r²SCAN+rVV10 single point with band energies, 4 runs (9 atoms, 144 k-points): from 14 s (bands at 140 k-points) to 27 s (bands at 320 k-points) on 16 vCPUs (AMD EPYC), summing to 84 s.", "BoltzTraP2, band interpolation and Boltzmann transport (9 atoms, 4 bands, 309 irreducible k-points): 4 s on 4 vCPUs (AMD EPYC).", "Together these used 25 vCPU-minutes."]}}